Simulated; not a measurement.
{"formula": "PdGa", "space_group": "P2_13", "property": "shifts of the vibrations at Γ with pressure", "method": {"name": "harmonic modes at Γ, from force constants by perturbation theory in r²SCAN, in cells with 2% less and more volume, with the shape and atoms relaxed", "program": "The DFT code, with our own scripts for the modes and their slopes", "known_error": "In our only test on a metal, Sb, the slope was nearly twice the measured one, while in 14 insulators without moments, half of 62 measured slopes, all under 10 cm⁻¹ per GPa, were met within 0.4."}, "notes": ["A Grüneisen parameter is −d ln ν/d ln V, and a slope is that times the frequency over the bulk modulus, both at zero pressure and 0 K.", "In our tests, two codes' Grüneisen parameters differed by up to 0.15 for lines above 170 cm⁻¹, and mostly by up to 0.4 for those from 90 to 150, and none under 90 was compared. For a line near 90 cm⁻¹ that pressure softens fast, they were −5.9 and −4.4.", "In our tests on 20 non-magnetic metals in r²SCAN, 1.5 times the k-points along each axis changed the highest line's Grüneisen parameter by 3% or less in 18, and by 10 and 14% in the other two.", "The k-points can move a metal's low modes far: in our tests a denser mesh raised one by half in one metal, and made a large imaginary one real in another."], "caution": "Some of these results are doubtful; see the notes after them.", "values": {"highest_mode_slope_cm-1_per_GPa": 2.8, "highest_mode_gruneisen_parameter": 1.8, "least_gruneisen_parameter_of_modes_from_50_cm-1": 1.56, "modes": [{"frequency_cm-1": 98, "symmetry": "E", "allowed_in": "Raman", "gruneisen_parameter": 1.9, "slope_cm-1_per_GPa": 1.3, "kinetic_energy_and_motion": "Ga 63%, Pd 37%"}, {"frequency_cm-1": 108, "symmetry": "T", "allowed_in": "Raman and infrared", "gruneisen_parameter": 2.0, "slope_cm-1_per_GPa": 1.4, "kinetic_energy_and_motion": "Ga 55%, Pd 45%"}, {"frequency_cm-1": 111, "symmetry": "A", "allowed_in": "Raman", "gruneisen_parameter": 3.3, "slope_cm-1_per_GPa": 2.5, "kinetic_energy_and_motion": "Pd 98%"}, {"frequency_cm-1": 117, "symmetry": "T", "allowed_in": "Raman and infrared", "gruneisen_parameter": 1.6, "slope_cm-1_per_GPa": 1.3, "kinetic_energy_and_motion": "Pd 53%, Ga 47%"}, {"frequency_cm-1": 161, "symmetry": "E", "allowed_in": "Raman", "gruneisen_parameter": 2.5, "slope_cm-1_per_GPa": 2.8, "kinetic_energy_and_motion": "Pd 63%, Ga 37%"}, {"frequency_cm-1": 164, "symmetry": "T", "allowed_in": "Raman and infrared", "gruneisen_parameter": 2.5, "slope_cm-1_per_GPa": 2.8, "kinetic_energy_and_motion": "Pd 59%, Ga 41%"}, {"frequency_cm-1": 178, "symmetry": "T", "allowed_in": "Raman and infrared", "gruneisen_parameter": 2.8, "slope_cm-1_per_GPa": 3.4, "kinetic_energy_and_motion": "Pd 56%, Ga 44%"}, {"frequency_cm-1": 187, "symmetry": "A", "allowed_in": "Raman", "gruneisen_parameter": 1.56, "slope_cm-1_per_GPa": 2.0, "kinetic_energy_and_motion": "Ga 98%"}, {"frequency_cm-1": 232, "symmetry": "T", "allowed_in": "Raman and infrared", "gruneisen_parameter": 1.8, "slope_cm-1_per_GPa": 2.8, "kinetic_energy_and_motion": "Ga 72%, Pd 28%"}], "bulk_modulus_GPa": 147}, "structure": {"cell": {"a": 4.905}, "sites": [["Pd", "4a", 0.3581, 0.3581, 0.3581], ["Ga", "4a", 0.6571, 0.6571, 0.6571]], "relaxed_in": "r²SCAN", "starting_structure": "a measured one from the Crystallography Open Database"}, "ground_state": {"method": "r²SCAN", "program": "dft", "energy_above_hull_meV_per_atom": 0, "magnetic_order": "none"}, "notes_on_the_results": {"notes": ["If it's really a metal, free electrons largely hide the infrared lines.", "A separate calculation of its harmonic spectrum, by frozen waves, found no imaginary mode at its own wavevectors.", "The remaining notes are on the crystal's structure and ground state.", "Learned potentials relaxed some other structures of this formula and put them higher, and DFT didn't calculate them, so one may still be lower."]}, "run_times": {"this_property": ["r²SCAN relaxation in a fixed cell, 3 runs (8 atoms, 686 k-points): from 9 s (3 steps) to 15 s (4 steps) on 16 vCPUs (AMD EPYC), summing to 36 s.", "r²SCAN DFPT Γ-point phonons with their ground state, 3 runs (8 atoms, 686 k-points): 4.0 to 6.2 min each on 16 vCPUs (AMD EPYC), summing to 15 min.", "Together these used 4.1 vCPU-hours."]}}